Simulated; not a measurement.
{"formula": "MgZr4Ir5", "space_group": "P4/mmm", "property": "electric field gradients and quadrupole couplings", "method": {"name": "r²SCAN", "program": "dft", "known_error": "These runs use's own PAW data, which differ from the ground state's."}, "notes": ["The gradients are for atoms at rest. Vzz is the tensor's principal value of largest size. A coupling is the size of eQVzz/h, for the isotope's tabulated quadrupole moment Q (Stone, IAEA, INDC(NDS)-0833, 2021). A site's number counts its element's sites in the structure's order.", "Spin–orbit coupling is left out, which can move the gradients at and beside Ir. In our tests it moved some heavy elements' by next to nothing, and Bi's in Bi₂Se₃ by over half."], "caution": "Some of these results are doubtful; see the notes after them.", "values": {"sites": {"Mg": {"Vzz_1e21_V_per_m2": 0.0}, "Zr1": {"Vzz_1e21_V_per_m2": 3.16, "asymmetry": 0.0, "isotope": "91Zr", "quadrupole_coupling_size_MHz": 13.5, "highest_NQR_line_MHz": 4.04}, "Zr2": {"Vzz_1e21_V_per_m2": 2.88, "asymmetry": 0.0, "isotope": "91Zr", "quadrupole_coupling_size_MHz": 12.3, "highest_NQR_line_MHz": 3.68}, "Ir1": {"Vzz_1e21_V_per_m2": -7.59, "asymmetry": 0.0, "Vzz_axis": "along c (towards a neighbouring Ir)", "isotope": "191Ir", "quadrupole_coupling_size_MHz": 150, "highest_NQR_line_MHz": 74.9}, "Ir2": {"Vzz_1e21_V_per_m2": -14.8, "asymmetry": 0.0, "Vzz_axis": "along c (towards a neighbouring Ir)", "isotope": "191Ir", "quadrupole_coupling_size_MHz": 292, "highest_NQR_line_MHz": 146}, "Ir3": {"Vzz_1e21_V_per_m2": -9.62, "asymmetry": 0.0, "Vzz_axis": "along c (towards a neighbouring Ir)", "isotope": "191Ir", "quadrupole_coupling_size_MHz": 190, "highest_NQR_line_MHz": 94.9}}}, "structure": {"cell": {"a": 3.349, "c": 15.457}, "sites": [["Mg", "1a", 0, 0, 0], ["Zr", "2g", 0, 0, 0.1916], ["Zr", "2g", 0, 0, 0.3982], ["Ir", "1d", 0.5, 0.5, 0.5], ["Ir", "2h", 0.5, 0.5, 0.0986], ["Ir", "2h", 0.5, 0.5, 0.2978]], "relaxed_in": "r²SCAN", "starting_structure": "a calculated one from the Alexandria database"}, "ground_state": {"method": "r²SCAN", "program": "dft", "energy_above_hull_meV_per_atom": 87, "magnetic_order": "none"}, "notes_on_the_results": {"notes": ["By Löwdin's projections in the DFT code, Ir1's d orbitals hold 8.03 electrons, and dxy + dx²−y² − (dxz + dyz)/2 − dz² is +0.09, with z along the axis of Vzz; Ir2's d orbitals hold 8.23 electrons, and dxy + dx²−y² − (dxz + dyz)/2 − dz² is +0.06, with z along the axis of Vzz; Ir3's d orbitals hold 8.04 electrons, and dxy + dx²−y² − (dxz + dyz)/2 − dz² is +0.09, with z along the axis of Vzz. These counts move charge from anions to cations, so they compare only between sites with like neighbours, and to about 0.03 electron. A positive imbalance makes Vzz more positive, but uneven p orbitals, which aren't counted, often outweigh it.", "At Mg, Vzz is under 0.005 in size, and is counted as zero.", "The gradient at Ir1, Ir2 and Ir3 is less sure than the known error says.", "At Zr1 and Zr2, a coarser mesh of k-points may change the gradient by up to a quarter, or by 0.04 × 10²¹ V/m² where it is small."]}, "run_times": {"this_property": ["r²SCAN single point with electric field gradients (10 atoms, 2,312 k-points): 44 s on 4 vCPUs (Intel Xeon).", "r²SCAN single point with electric field gradients on a coarser k-mesh as a check (10 atoms, 1,176 k-points): 49 s on 4 vCPUs (Intel Xeon).", "r²SCAN single point (10 atoms, 484 k-points): 29 s on 4 vCPUs (Intel Xeon).", "Together these used 8.1 vCPU-minutes."]}}